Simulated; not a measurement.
{"formula": "C12H8MnN4S2", "space_group": "C2/c", "property": "altermagnetism and spin splitting", "method": {"name": "r²SCAN+rVV10", "program": "dft", "known_error": "Its classing of a given order agreed with a second analysis for all 137 antiferromagnets in our tests, so it is as sure as the calculated order and structure."}, "notes": ["In the calculated order, spins are opposed in all of the Mn–Mn pairs at 5.99 Å and in none at 7.52 Å. The real crystal's pattern can be another.", "The remaining notes are on the crystal's structure and ground state.", "Without a U, the gap in r²SCAN+rVV10 of a compound with moments on an open d shell can be several times too narrow.", "r²SCAN+rVV10 can choose the wrong magnetic order, or give one to a crystal that really has none."], "structure": {"cell": {"a": 7.519, "b": 15.917, "c": 10.505, "beta": 91.04}, "sites": [["Mn", "4e", 0, 0.0904, 0.25], ["C", "8f", 0.0844, 0.2316, 0.889], ["C", "8f", 0.0877, 0.2792, 0.2198], ["C", "8f", 0.1592, 0.1531, 0.8697], ["C", "8f", 0.1749, 0.3527, 0.1849], ["C", "8f", 0.1801, 0.3019, 0.8536], ["C", "8f", 0.2001, 0.0302, 0.551], ["N", "8f", 0.1492, 0.0143, 0.1321], ["N", "8f", 0.1602, 0.2031, 0.1995], ["H", "8f", 0.0454, 0.2384, 0.569], ["H", "8f", 0.0895, 0.0966, 0.8963], ["H", "8f", 0.1155, 0.4138, 0.1993], ["H", "8f", 0.1289, 0.3648, 0.868], ["S", "8f", 0.2345, 0.4072, 0.5607]], "relaxed_in": "r²SCAN+rVV10", "starting_structure": "a measured one from the Crystallography Open Database"}, "values": {"is_altermagnet": false, "largest_spin_moment_within_a_sphere_μB": 4.02}, "ground_state": {"method": "r²SCAN+rVV10", "program": "dft", "energy_above_hull_meV_per_atom": 216, "magnetic_order": "antiferromagnetic"}, "notes_on_the_results": {"notes": ["It isn't an altermagnet, since an inversion takes one spin's atoms to the other's, which makes the two spins' bands the same at every k-point. None of the orders that were searched is one."]}}